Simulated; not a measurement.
{"molecule": "MoEt", "what": "How ethylmolybdenum ionises, takes up an electron and breaks into ions, in the gas", "formula": "C2H5Mo", "ligands": {"Et": "ethyl"}, "about": "Each species is calculated as one molecule in vacuum, in its lowest form found. Molecules are chosen to fill series, and some have never been made.", "series": ["The ions of MEt, in the gas", "The ions of MoX, in the gas", "The ions of MoOₙEt, in the gas", "The ions of MoEtClₙ, in the gas", "Ions by the loss of Et from MEt, in the gas", "Ions by the loss of X from MoX, in the gas", "Ions by the loss of Et from MoOₙEt, in the gas", "Ions by the loss of Et from MoEtClₙ, in the gas"], "method": {"program": "PySCF 2.15.1, with density fitting. Our own code converges most of its orbitals, by direct minimisation, moves the atoms, and does some of its sums in a faster order.", "structures": "Relaxed in ωB97X-D3(BJ) and def2-TZVP (def2-SVP on C and H past 12 atoms), with core potentials beyond Kr, and with diffuse s and p functions for an anion. Differences of its forces gave the harmonic vibrations. Hirshfeld's charges and spins rest on spherical, spin-restricted Hartree–Fock atoms in their ground configurations, with fractional fillings.", "search": "A neutral's shapes, conformers and spins were searched with the learned potential OrbMol-v2, and then with DFT. Each ion was relaxed in its likely spins, first in def2-SVP, from the neutral's structure, from forms that the potential proposed and, with up to 8 atoms, from stretched and bent ones. It's the lowest form that any start reached, even if its bonds changed. Other isomers weren't searched for, and may lie lower.", "energies": "Differences of single points on those structures, with all electrons and scalar relativity (X2C), in x2c-TZVPPall with diffuse s, p and d functions (on H, x2c-TZVPall with a diffuse s). Each electronic state is the lowest found in ωB97X-D3(BJ), and the other methods start from it. Open shells are unrestricted, and so is a singlet where that was found to lower it. The main method is ωB97M-V, whose VV10 term is added after convergence, and B2GP-PLYP is a double hybrid. Each species has the spin that is lowest in ωB97M-V, unless all three other functionals put another lower. PBE0, and r²SCAN more so, tend to spread a hole or an extra electron too widely, which makes such ions too stable. An anion counts only if it holds its electron, in ωB97M-V and at its own structure, since the energy of one that doesn't depends on the basis.", "CCSD(T)": "On BHandHLYP's determinant of the same state, in x2c-QZVPPall with diffuse s to f functions (on H, x2c-TZVPPall with diffuse s and p). The empty orbitals are cut to the natural ones with fillings over about 10⁻⁴, and MP2 adds the rest. The valence is correlated, with the outer core of groups 1 to 12 and the filled d shell of groups 13 and 14. It isn't extrapolated to a complete basis.", "shared_terms": "Every method's value includes the same spin–orbit shift, from two-component X2C with Boettger's screening, in a split-valence basis, with 30% exact and 70% non-collinear Slater exchange, whose spin part is scaled where a transition metal's spin would otherwise change. In tests that scaling itself lowered a state by up to 0.14 eV (2% of an ionisation energy), and which states had it isn't recorded. The shift can also miss much of a degenerate level's lowering, which matters most in small radicals of heavy metals. Adiabatic values and thresholds are for 0 K, with the same unscaled zero-point energies. Vertical ones have none. An affinity is positive where the anion lies below the neutral.", "neutrals_whose_search_was_refined_in_PBE0-D3(BJ)_in_dft": ["C2H5"]}, "checks_against_measurements": ["On 24 measured vertical ionisation energies of transition metals' compounds (d⁰ and d¹⁰ halides and oxides, metallocenes and two carbonyls), ωB97M-V is off by a mean of 0.22 eV (2.3%), which passes the limit of 5% that was set beforehand, as do its trends. It had no case like this one, so this counts as unchecked.", "On 23 measured adiabatic ionisation energies of transition metals' compounds (small oxides, carbonyls, Cp compounds and three monofluorides), ωB97M-V is off by a mean of 0.22 eV (2.9%), which passes the limit of 5% that was set beforehand, as do its trends. It had no case like this one, so this counts as unchecked.", "On 36 measured adiabatic electron affinities of transition metals' compounds (mostly oxides and carbonyls, with only two halides), ωB97M-V is off by a mean of 0.20 eV (9.8%), which passes the limit of 12% that was set beforehand, as do its trends. It had no case like this one, so this counts as unchecked.", "On 14 measured vertical detachment energies (two thirds of them of metal halides' closed-shell anions), ωB97M-V is off by a mean of 0.13 eV (2.7%), but that is too few to judge. It gave no value for 1 more. Its mean signed error is -2.0%, and its largest is 0.22 eV. Its differences between related molecules are 17% off, and 5 of the 5 that are clearly not zero have the right sign. The other methods' mean errors are PBE0-D3(BJ) 11.1% on 14, r²SCAN-D4 15.0% on 14, B2GP-PLYP-D3(BJ) 5.4% on 14, CCSD(T) 1.2% on 14.", "On 16 measured thresholds of dissociative ionisation (of halomethanes, three hydrides and three carbonyls), ωB97M-V is off by a mean of 0.25 eV (2.1%), which passes the limit of 3% that was set beforehand, as do its trends. It had no case like this one, so this counts as unchecked.", "Vertical affinities and the other thresholds have no check of their own."], "check_of_the_search": "120 of these molecules, of up to 25 atoms, were drawn at random and calculated again from other starts, with twice the search. Of 63 main-group ones, 59 kept their ionisation energies and adiabatic affinity within 0.05 eV (about 0.5% of an ionisation energy), and in 1 a value changed by over 0.2 eV or only one search found the ion. Of 57 with a transition metal, 54 kept their ionisation energies and adiabatic affinity within 0.05 eV (about 0.5% of an ionisation energy), and in none a value changed by over 0.2 eV or only one search found the ion.", "check_in_a_second_code": "Psi4 1.11 repeated ωB97M-V's single points for 56 small molecules drawn at random, from its own first guess and with no search for the electronic state. Of 99 adiabatic ionisation energies and affinities, 88 agree within 0.02 eV (about 0.2% of an ionisation energy, or 1% of an affinity), and 9 differ by over 0.1 eV. In 8 of those Psi4's total energies are the higher, as they would be if it stopped in a higher state. The median difference is 0.3 meV. ", "doubts": ["Some of these results are doubtful; see the notes after them."], "ionisation": {"vertical_ionisation_energy": {"eV": {"ωB97M-V": 6.97, "PBE0-D3(BJ)": 7.15, "r²SCAN-D4": 7.35, "B2GP-PLYP-D3(BJ)": 7.08, "CCSD(T)": 7.18}, "agreement": "They agree on its sign, and span 0.38 eV (5% of ωB97M-V's).", "of_which_eV": {"spin–orbit": 0.0}}, "adiabatic_ionisation_energy": {"the_ion_is": "rearranged", "eV": {"ωB97M-V": 6.5, "PBE0-D3(BJ)": 6.65, "r²SCAN-D4": 6.77, "B2GP-PLYP-D3(BJ)": 6.59, "CCSD(T)": 6.65}, "agreement": "They agree on its sign, and span 0.27 eV (4% of ωB97M-V's).", "of_which_eV": {"zero-point": 0.0, "spin–orbit": 0.0}}, "the_ion's_relaxation_from_the_neutral's_structure_in_ωB97M-V_eV": -0.47, "the_orbital_that_is_emptied_in_ωB97M-V": {"percent_on": {"Mo 5s": 65, "Mo 4d": 21, "C 2p": 9}, "rms_radius_Å": 1.9, "without_that_electron_it_is_a": "quintet"}, "notes": ["MoEt⁺ has 1 new Mo–C contact at a bonding distance (2.40 Å) and 1 new Mo–H contact at a bonding distance (1.95 Å).", "A spectrum is unlikely to show the adiabatic value, since that form is so unlike the neutral, and a barrier may lie between them.", "In the search's def2-SVP, the lowest form with the neutral's bonds is a septet 1.3 eV higher, which may not be a minimum."]}, "attachment": {"vertical_electron_affinity": {"eV": {"ωB97M-V": 0.55, "PBE0-D3(BJ)": 0.31, "r²SCAN-D4": 0.31, "B2GP-PLYP-D3(BJ)": 0.41, "CCSD(T)": 0.6}, "agreement": "They agree on its sign, and span 0.29 eV (53% of ωB97M-V's).", "of_which_eV": {"spin–orbit": 0.0}}, "adiabatic_electron_affinity": {"eV": {"ωB97M-V": 0.58, "PBE0-D3(BJ)": 0.33, "r²SCAN-D4": 0.33, "B2GP-PLYP-D3(BJ)": 0.43, "CCSD(T)": 0.63}, "agreement": "They agree on its sign, and span 0.30 eV (52% of ωB97M-V's).", "of_which_eV": {"zero-point": 0.02, "spin–orbit": 0.0}}, "anion's_vertical_detachment_energy": {"eV": {"ωB97M-V": 0.57, "PBE0-D3(BJ)": 0.33, "r²SCAN-D4": 0.33, "B2GP-PLYP-D3(BJ)": 0.43, "CCSD(T)": 0.61}, "agreement": "They agree on its sign, and span 0.28 eV (49% of ωB97M-V's).", "of_which_eV": {"spin–orbit": 0.0}}, "the_ion's_relaxation_from_the_neutral's_structure_in_ωB97M-V_eV": -0.01, "the_extra_electron's_orbital_in_the_relaxed_anion_in_ωB97M-V": {"percent_on": {"Mo 5s": 82, "Mo 4d": 5, "beyond the free atoms' filled and partly filled shells": 11}, "rms_radius_Å": 3.0, "without_that_electron_it_is_a": "sextet"}}, "breaking": {"a_threshold_is": "The least energy that an electron has to bring, for two parts at rest in their lowest forms. An ion can appear later than that, since no barrier or rate of breaking is calculated, and attachment happens only at the molecule's resonances, which aren't calculated either. A negative threshold means that the step gives out energy. To break a bond into neutrals or an ion pair, an electron usually has to excite the molecule first, which can take several eV more than the energy given. Only the breaks that are listed were calculated, and another, such as one within a ligand or the loss of H2 or HX, may need less.", "breaks": [{"parts": [{"species": "Mo", "name": "molybdenum atom", "spins": {"Mo": "septet", "Mo⁺": "sextet", "Mo⁻": "sextet"}, "in_ωB97M-V_eV": {"adiabatic ionisation energy": 6.91, "adiabatic electron affinity": 0.62}}, {"species": "C2H5", "name": "ethyl radical", "spins": {"C2H5": "doublet", "C2H5⁺": "singlet", "C2H5⁻": "singlet"}, "in_ωB97M-V_eV": {"adiabatic ionisation energy": 7.99, "adiabatic electron affinity": -0.24}}], "thresholds": [{"bond dissociation energy at 0 K": "MoEt → Mo + C2H5", "eV": {"ωB97M-V": 1.82, "PBE0-D3(BJ)": 1.82, "r²SCAN-D4": 1.74, "B2GP-PLYP-D3(BJ)": 1.92, "CCSD(T)": 1.86}, "agreement": "They agree on its sign, and span 0.18 eV (10% of ωB97M-V's).", "of_which_eV": {"zero-point": -0.1, "spin–orbit": 0.0}}, {"dissociative ionisation": "e⁻ + MoEt → Mo⁺ + C2H5 + 2 e⁻", "eV": {"ωB97M-V": 8.74, "PBE0-D3(BJ)": 9.01, "r²SCAN-D4": 9.21, "B2GP-PLYP-D3(BJ)": 8.89, "CCSD(T)": 8.94}, "agreement": "They agree on its sign, and span 0.47 eV (5% of ωB97M-V's).", "of_which_eV": {"zero-point": -0.1, "spin–orbit": 0.0}, "dissociation_energy_of_MoEt⁺_into_these_in_ωB97M-V_eV": 2.24}, {"dissociative ionisation": "e⁻ + MoEt → Mo + C2H5⁺ + 2 e⁻", "eV": {"ωB97M-V": 9.82, "PBE0-D3(BJ)": 9.99, "r²SCAN-D4": 10.02, "B2GP-PLYP-D3(BJ)": 10.01, "CCSD(T)": 9.95}, "agreement": "They agree on its sign, and span 0.20 eV (2% of ωB97M-V's).", "of_which_eV": {"zero-point": -0.06, "spin–orbit": 0.0}, "dissociation_energy_of_MoEt⁺_into_these_in_ωB97M-V_eV": 3.32}, {"dissociative attachment": "e⁻ + MoEt → Mo⁻ + C2H5", "eV": {"ωB97M-V": 1.21, "PBE0-D3(BJ)": 1.47, "r²SCAN-D4": 1.41, "B2GP-PLYP-D3(BJ)": 1.35, "CCSD(T)": 1.15}, "agreement": "They agree on its sign, and span 0.32 eV (26% of ωB97M-V's).", "of_which_eV": {"zero-point": -0.1, "spin–orbit": 0.0}, "dissociation_energy_of_MoEt⁻_into_these_in_ωB97M-V_eV": 1.79}, {"dissociative attachment": "e⁻ + MoEt → Mo + C2H5⁻", "eV": {"ωB97M-V": 2.07, "PBE0-D3(BJ)": 2.21, "r²SCAN-D4": 2.18, "B2GP-PLYP-D3(BJ)": 2.26, "CCSD(T)": 2.08}, "agreement": "They agree on its sign, and span 0.19 eV (9% of ωB97M-V's).", "of_which_eV": {"zero-point": -0.14, "spin–orbit": 0.0}, "dissociation_energy_of_MoEt⁻_into_these_in_ωB97M-V_eV": 2.65}, {"ion pair": "e⁻ + MoEt → Mo⁺ + C2H5⁻ + e⁻", "eV": {"ωB97M-V": 8.98, "PBE0-D3(BJ)": 9.4, "r²SCAN-D4": 9.65, "B2GP-PLYP-D3(BJ)": 9.23, "CCSD(T)": 9.16}, "agreement": "They agree on its sign, and span 0.67 eV (7% of ωB97M-V's).", "of_which_eV": {"zero-point": -0.14, "spin–orbit": 0.0}}]}], "notes": ["In ωB97M-V the lowest dissociative ionisation here is e⁻ + MoEt → Mo⁺ + C2H5 + 2 e⁻, at 8.74 eV. It's the lowest in the other methods too.", "In ωB97M-V the lowest dissociative attachment here is e⁻ + MoEt → Mo⁻ + C2H5, at 1.21 eV. It's the lowest in the other methods too."]}, "structures": [{"species": "MoEt", "spin": "sextet", "⟨S²⟩_in_ωB97M-V": 8.78, "spins_relaxed": ["doublet", "quartet", "sextet"], "starts_relaxed": {"by the learned potential": 42, "by DFT": 15}, "in_ωB97X-D3(BJ)": {"parts": [{"part": "Mo", "count": 1, "Hirshfeld_charge_e": 0.24, "Hirshfeld_spin": 4.89}, {"part": "Et", "count": 1, "distances_Å": {"Mo–C": 2.127}, "Hirshfeld_charge_e": -0.24, "Hirshfeld_spin": 0.11}], "zero_point_energy_eV": 1.725, "harmonic_wavenumbers_cm⁻¹": "159 190 486 546 891 934 1016 1200 1250 1412 1451 1500 1508 3006 3033 3047 3088 3107", "atoms_Å": "Mo 0.000 0.000 0.000; C 0.865 0.776 -2.847; C 0.699 1.389 -1.451; H -0.082 0.380 -3.228; H 1.581 -0.051 -2.841; H 1.225 1.507 -3.580; H -0.006 2.232 -1.487; H 1.656 1.801 -1.100"}}, {"species": "MoEt⁺", "spin": "quintet", "⟨S²⟩_in_ωB97M-V": 6.04, "spins_relaxed": ["singlet", "triplet", "quintet", "septet"], "starts_relaxed": {"by the learned potential": 34, "by DFT": 8}, "in_ωB97X-D3(BJ)": {"parts": [{"part": "Mo", "count": 1, "Hirshfeld_charge_e": 0.85, "Hirshfeld_spin": 3.88}, {"part": "Et", "count": 1, "distances_Å": {"Mo–C": 2.066}, "Hirshfeld_charge_e": 0.15, "Hirshfeld_spin": 0.13}], "zero_point_energy_eV": 1.724, "harmonic_wavenumbers_cm⁻¹": "249 396 556 608 857 911 1057 1127 1170 1368 1451 1480 1620 2335 3106 3130 3177 3205", "atoms_Å": "Mo 0.000 0.000 0.000; C 1.402 0.694 -1.825; C 1.303 1.500 -0.566; H 0.732 -0.270 -1.784; H 2.378 0.251 -2.017; H 1.006 1.176 -2.717; H 0.837 2.479 -0.675; H 2.215 1.548 0.030"}}, {"species": "MoEt⁻", "spin": "quintet", "⟨S²⟩_in_ωB97M-V": 6.27, "spins_relaxed": ["singlet", "triplet", "quintet", "septet"], "electronic_energies_of_other_low_spins_over_this_one_eV": {"septet": {"ωB97M-V": 0.42, "PBE0-D3(BJ)": 0.18, "r²SCAN-D4": 0.2, "B2GP-PLYP-D3(BJ)": 0.37}, "singlet": {"ωB97M-V": 0.79, "PBE0-D3(BJ)": 0.8, "r²SCAN-D4": 0.59, "B2GP-PLYP-D3(BJ)": 0.46, "note": "This is a mixture of spins (⟨S²⟩ is 1.00 in ωB97M-V), so the pure singlet's gap may differ much."}}, "starts_relaxed": {"by the learned potential": 34, "by DFT": 11}, "in_ωB97X-D3(BJ)": {"parts": [{"part": "Mo", "count": 1, "Hirshfeld_charge_e": -0.56, "Hirshfeld_spin": 3.91}, {"part": "Et", "count": 1, "distances_Å": {"Mo–C": 2.16}, "Hirshfeld_charge_e": -0.44, "Hirshfeld_spin": 0.09}], "zero_point_energy_eV": 1.703, "harmonic_wavenumbers_cm⁻¹": "166 189 442 513 878 915 1011 1178 1246 1394 1447 1498 1499 2961 2984 3000 3055 3088", "atoms_Å": "Mo 0.000 0.000 0.000; C 0.893 0.836 -2.893; C 0.721 1.402 -1.477; H -0.055 0.447 -3.282; H 1.600 -0.001 -2.902; H 1.261 1.579 -3.619; H 0.023 2.256 -1.501; H 1.683 1.805 -1.119"}}], "notes_on_the_results": {"doubts": ["In the reference determinant of B2GP-PLYP-D3(BJ), MoEt⁻ is a mixture of spins (⟨S²⟩ is 6.59, against 6.00 for a pure quintet), which makes B2GP-PLYP-D3(BJ) less sure.", "In the reference determinant of B2GP-PLYP-D3(BJ), MoEt⁻ at the neutral's structure is a mixture of spins (⟨S²⟩ is 6.57, against 6.00 for a pure quintet), which makes B2GP-PLYP-D3(BJ) less sure."]}, "run_times": ["search over shapes, conformers and spins, with the learned potential OrbMol-v2 (8 atoms): 22 s on 4 vCPUs (Intel Xeon).", "ωB97X-D3(BJ) relaxations of a neutral species, with its vibrations, and its single points in four functionals and with spin–orbit coupling, and its ions at that structure, its Hartree–Fock orbitals and its dipole in small fields, in PySCF, 3 runs (1 to 8 atoms): 51 to 639 s each on 4 vCPUs (AMD EPYC, Intel Xeon).", "CCSD(T) in a quadruple-zeta basis, in PySCF, 6 runs (8 atoms): 182 to 401 s each on 8 vCPUs (AMD EPYC, Intel Xeon).", "search over the ions' shapes, conformers and spins, with the learned potential OrbMol-v2, 2 runs (7 to 8 atoms): 36 to 40 s each on 4 vCPUs (AMD EPYC).", "ωB97X-D3(BJ) relaxations of a cation, with its vibrations, and its single points in four functionals and with spin–orbit coupling, in PySCF, 3 runs (1 to 8 atoms): 43 to 390 s each on 4 vCPUs (AMD EPYC, Intel Xeon).", "ωB97X-D3(BJ) relaxations of an anion, with its vibrations, and its single points in four functionals and with spin–orbit coupling, in PySCF, 3 runs (1 to 8 atoms): 40 to 775 s each on 4 vCPUs (AMD EPYC, Intel Xeon).", "CCSD(T) in a quadruple-zeta basis, in PySCF, 6 runs (1 to 7 atoms): 15 to 39 s each on 4 vCPUs (AMD EPYC)."]}